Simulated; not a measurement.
{"fragment": "SiCl3I", "formula": "SiCl3I", "face": "C54-TiSi₂(131)", "about": "Part of a network of reactions for the thermal atomic layer deposition of TiSi2 on itself. The slab was cut from the crystal at rev-vdW-DF2's lattice (a = 4.805, b = 8.267, c = 8.541 Å), and is 7.5 Å thick, with its lowest 50% of atoms held and Si and Ti outermost. In rev-vdW-DF2 its surface energy is 10% above that of the lowest face that was tried, (111), at chemical potentials midway between those of the film's equilibria with its two neighbouring solids. In rev-vdW-DF2's tests of this slab with Cl, CO and an adatom, a finer k-mesh than the energies' moved an energy of adsorption by up to 0.01 eV (0.8%), a wider cell (where the site was the same) by 0.008 eV (0.5%), and more held layers by 0.01 eV (0.7%), where the percentages are of those energies' mean size. By rev-vdW-DF2's static energies this ending would take up more Si even at the film's Si-poor limit, so a lone fragment here binds to a face that would probably be partly covered. The film is taken to be this form of the crystal, though it may grow in another, or be amorphous.", "method": "Plane-wave PAW DFT. rev-vdW-DF2 made the structures and vibrations, from starts that learned potentials proposed, and r²SCAN+rVV10, optB88-vdW and RPBE are single points on those structures. optB88-vdW is close kin to rev-vdW-DF2, so their agreement shows little, and RPBE has no dispersion, so it binds large fragments too weakly. A star marks what is adsorbed. Each fragment is alone in its cell on a clean face, where a film that grows is crowded and rough. Energies are electronic, with no zero-point energy unless they say so. The slab is Ti24Si48, with its lowest 36 atoms held, in a cell of 1.11 nm² by 25 Å, with a dipole correction. Its k-mesh is 2×2 shifted for structures and 3×3 shifted for energies, which are extrapolated from a Gaussian smearing of 0.2 eV. Each energy had a search for lower electronic states. rev-vdW-DF2's also tested for a magnet, and the other methods have spin only where it found one. Free molecules and solids were relaxed in rev-vdW-DF2 too, in cells and meshes of their own, and each method has one cutoff for them and the slab. Atoms count as bonded within 1.22 times the sum of their covalent radii plus 0.1 Å, and hollows of different stacking aren't told apart. Wavenumbers are with the slab held still, so by the reduced mass the stretch of a bond to one of its atoms is too low, by up to about half where that atom is much the lighter.", "search": "The learned potential PET-MAD relaxed 112 starts, which were made by bringing the free molecule down onto the face, and as that could put its centre on the slab, 72 more that were docked. It then tried 96 changes to the lowest. Another learned potential relaxed 144 more starts. DFT relaxed 5 of the proposed structures.", "known_errors": ["Against 9 binding energies of H, O and small molecules on Ru, Rh and Ir, derived from measurements, the mean absolute error was 0.33 eV (29% of the mean size) in rev-vdW-DF2, 0.49 (43%) in r²SCAN+rVV10, 0.33 (29%) in optB88-vdW and 0.29 (25%) in RPBE. In rev-vdW-DF2, all of them were too strong. RPBE's error is mostly that of NH₃ and two alkanes, which it binds too weakly or not at all. In rev-vdW-DF2, 7 differences between them of over 0.2 eV (0.61 on average) were 25% off, and 100% had the right sign. So rev-vdW-DF2 missed our pass mark (0.2 eV and 25%, with differences under 50% off and 85% right in sign). Trends between faces are barely tested. No measured case had a halogen, a precursor or a large ligand, or was on Mo or a compound.", "A random 75 early fragments were searched again, about three times as hard and from another seed. In rev-vdW-DF2 that found a state over 0.1 eV lower (3% of a mean formation energy) in 6 of them, by at most 0.8 eV. The larger ones among them had had about 50 to 65 starts on PET-MAD, where later ones have 112."], "first_starts_that_became_something_else_on_PET-MAD": {"SiCl3* + I*": 32, "SiCl2I* + Cl*": 4, "SiCl* + 2 Cl* + I*": 3, "SiCl2* + Cl* + I*": 2}, "adsorption_energy_eV": {"reaction": "SiCl3I(g) → SiCl3I*", "rev-vdW-DF2": -2.29, "r²SCAN+rVV10": -2.11, "optB88-vdW": -2.38, "RPBE": -0.79, "range": "1.59 eV, 84% of their mean size (0.27 eV without RPBE)", "signs": "agree"}, "formation_energy_eV": {"reaction": "3 HCl(g) + SiH4(g) + HI(g) → SiCl3I* + 4 H2(g)", "rev-vdW-DF2": -5.29, "r²SCAN+rVV10": -5.25, "optB88-vdW": -5.47, "RPBE": -3.41, "range": "2.06 eV, 42% of their mean size (0.22 eV without RPBE)", "signs": "agree"}, "desorption": {"about": "Whole, by detailed balance with an ideal gas, assuming that every collision sticks with no barrier, on 15 sites a nm². It may react sooner. The adsorbate's atoms vibrate harmonically on a rigid slab, with imaginary modes and those under 50 cm⁻¹ raised to that, which understates the entropy of what is loosely bound.", "°C": [200, 300, 400], "rev-vdW-DF2_zero_point_change_on_adsorbing_eV": -0.02, "free_energy_of_adsorption_at_10_Pa_eV": {"rev-vdW-DF2": [-1.06, -0.81, -0.57], "r²SCAN+rVV10": [-0.87, -0.63, -0.38], "optB88-vdW": [-1.15, -0.9, -0.66], "RPBE": [0.44, 0.69, 0.93]}, "log10_rate_constant_per_s": {"rev-vdW-DF2": [-7.6, -3.5, -0.7], "r²SCAN+rVV10": [-5.6, -1.8, 0.7], "optB88-vdW": [-8.5, -4.3, -1.3], "RPBE": [8.4, 9.7, 10.6], "range": [16.9, 14.0, 11.9], "range_without_RPBE": [2.9, 2.5, 2.0]}}, "in_rev-vdW-DF2": {"bonded": "Si to 1 Ti; Cl to 1 Ti (×2); I to 1 Ti", "bonds_to_the_slab_Å": {"Si2–Ti(s)": [2.67], "Cl3–Ti(s)": [2.46], "Cl4–Ti(s)": [2.75], "I5–Ti(s)": [2.66]}, "own_bonds_Å": {"Cl1–Si2": 2.09, "Si2–Cl3": 2.41, "Si2–Cl4": 2.21, "Si2–I5": 3.08}, "bader_charge_e": -1.09, "bader_charges_e": {"Cl1": -0.71, "Si2": 1.4, "Cl3": -0.64, "Cl4": -0.71, "I5": -0.43}, "work_function_eV": {"clean": 4.38, "with_it": 5.17}, "d_band_centre_of_the_bonded_atoms_when_clean_eV": 1.04, "largest_move_of_a_slab_atom_Å": 0.18, "wavenumbers_cm-1": "18 34 41 59 72 93 106 121 126 146 168 196 257 359 499", "poses_and_their_eV_above_it_on_the_structures_mesh": [["Si to 1 Ti; Cl to 1 Ti (×2); I to 1 Ti", 0.0], ["Si to 1 Si; Cl to 1 Ti (×2); I to 1 Si and 1 Ti", 0.14]], "structure_Å": "Cl1 0.00 0.00 4.42; Si2 0.25 -0.30 2.37; Cl3 1.92 1.44 2.27; Cl4 1.56 -2.07 2.28; I5 -2.37 -1.91 2.61; Ti(s) 0.94 0.89 0.08; Ti(s) 1.86 -2.11 -0.45; Ti(s) -2.71 -2.39 0.02"}, "doubts": ["Some of these results are doubtful; see the notes after them."], "notes_on_the_results": {"doubts": ["In DFT 3 of its 5 starts didn't stay whole, and the lowest of those became SiCl* + 2 Cl* + I*, so this minimum may be a high and short-lived one, whose energy is no guide to how strongly the face binds it."]}, "run_times": ["a search for a fragment's poses with the learned potential PET-MAD (77 atoms): 762 s on 16 vCPUs (Intel Xeon).", "relaxations with a learned potential, and not DFT (77 atoms): 15 s on one shared H100.", "rev-vdW-DF2 relaxation of a slab, 6 runs (72 to 77 atoms): 31 to 283 s each on 16 vCPUs (AMD EPYC, Intel Xeon).", "rev-vdW-DF2 single point on a slab, with a search for lower electronic states, 3 runs (72 to 77 atoms): 14 to 700 s each on 16 vCPUs (AMD EPYC, Intel Xeon).", "r²SCAN+rVV10 single point on a slab, with a search for lower electronic states, 2 runs (72 to 77 atoms): 90 to 104 s each on 16 vCPUs (AMD EPYC).", "optB88-vdW single point on a slab, with a search for lower electronic states, 2 runs (72 to 77 atoms): 31 to 121 s each on 16 vCPUs (AMD EPYC, Intel Xeon).", "RPBE single point on a slab, with a search for lower electronic states, 2 runs (72 to 77 atoms): 40 to 44 s each on 16 vCPUs (Intel Xeon).", "rev-vdW-DF2 force constants of an adsorbate by finite differences in the DFT code (77 atoms): 351 s on 16 vCPUs (AMD EPYC)."]}